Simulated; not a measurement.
{"formula": "CuMg14NiO16", "space_group": "Pmmm", "property": "magnetic ground state among collinear orders", "method": {"name": "r²SCAN+U (U = 3 eV on Cu and 2.4 eV on Ni)", "program": "dft", "known_error": "On oxides and halides with a U in our tests, it told rightly whether a magnet has a net moment or is an antiferromagnet in 158 of 184, missed measured ordered moments by 0.3 μB on average, and gave an order to 10 of 11 that really have none. Its competing phases and elements may have used any of our builds. Put on one zero, their energies agreed within 0.13 meV per atom in nine of ten, but about one magnetic run in fifty ended in another state."}, "notes": ["The moments are spins alone, and a site's is that within a sphere whose radius is about 0.4 of its atom's shortest bond.", "A label such as O5 counts that element's sites, in the structure's order.", "In our tests on ten oxides and oxychlorides of divalent Cu, the gap in r²SCAN with a U missed measured ones by 0.4 eV on average, and was from 1.0 too narrow to 0.4 too wide.", "Where Cu is beyond divalent, the gap and the moments can be false: r²SCAN with a U gave both to LaCuO₃, whose films are paramagnetic metals (Wang et al., arXiv:2504.07369, 2025)."], "caution": "Some of these results are doubtful; see the notes after them.", "structure": {"cell": {"a": 4.205, "b": 8.348, "c": 8.471}, "sites": [["Cu", "1a", 0, 0, 0], ["Mg", "1e", 0, 0.5, 0], ["Mg", "1g", 0, 0.5, 0.5], ["Mg", "2o", 0.5, 0.2469, 0], ["Mg", "2p", 0.5, 0.2486, 0.5], ["Mg", "2s", 0.5, 0, 0.2517], ["Mg", "2t", 0.5, 0.5, 0.25], ["Mg", "4u", 0, 0.2471, 0.252], ["Ni", "1c", 0, 0, 0.5], ["O", "1b", 0.5, 0, 0], ["O", "1d", 0.5, 0, 0.5], ["O", "1f", 0.5, 0.5, 0], ["O", "1h", 0.5, 0.5, 0.5], ["O", "2m", 0, 0.2435, 0], ["O", "2n", 0, 0.2535, 0.5], ["O", "2q", 0, 0, 0.2589], ["O", "2r", 0, 0.5, 0.2474], ["O", "4v", 0.5, 0.2496, 0.2495]], "relaxed_in": "r²SCAN+U (U = 3 eV on Cu and 2.4 eV on Ni)", "starting_structure": "a calculated one from the Materials Project"}, "values": {"magnetic_order": "antiferromagnetic", "kind_of_order_is_decided_in_this_method": true, "net_moment_μB_per_formula_unit": 0.0, "site_moments_μB": {"Cu": [0.68, -0.68], "Ni": [1.65, -1.65], "O5": [0.07, -0.07], "O6": [0.04, -0.04], "O7": [0.03, -0.03]}, "list_of_orders": [{"order": "the ground state's order (spins opposed in all of the Cu–Cu pairs at 4.21 Å, all of the Ni–Ni pairs at 4.21 Å, all of the Cu–Ni pairs at 4.23 Å and none of the Cu–Cu pairs at 8.35 Å)", "energy_meV_per_magnetic_atom": -43}, {"order": "spins opposed in all of the Cu–Cu pairs at 4.21 Å, all of the Ni–Ni pairs at 4.21 Å, all of the Cu–Ni pairs at 4.23 Å and all of the Cu–Cu pairs at 8.35 Å", "energy_meV_per_magnetic_atom": -43}, {"order": "spins opposed in all of the Cu–Cu pairs at 4.21 Å, all of the Ni–Ni pairs at 4.21 Å, half of the Cu–Ni pairs at 4.23 Å and none of the Cu–Cu pairs at 8.35 Å", "energy_meV_per_magnetic_atom": -41}, {"order": "Cu opposed to Ni (spins opposed in none of the Cu–Cu pairs at 4.21 Å, none of the Ni–Ni pairs at 4.21 Å, all of the Cu–Ni pairs at 4.23 Å and none of the Cu–Cu pairs at 8.35 Å)", "energy_meV_per_magnetic_atom": -13.7}, {"order": "parallel spins", "energy_meV_per_magnetic_atom": 0}]}, "ground_state": {"method": "r²SCAN+U", "program": "dft", "energy_above_hull_meV_per_atom": 12}, "notes_on_the_results": {"notes": ["By their coarse meshes of k-points, the list's energies can be several meV off.", "Spins are opposed in all of the Cu–Cu pairs at 4.21 Å and in all of the Ni–Ni pairs at 4.21 Å. The spins form alternating (102) layers, 3.0 Å apart. The pairs that O bridges at over 140° are Cu–O–Cu at 4.21 Å (180°), all opposed; Ni–O–Ni at 4.21 Å (180°), all opposed; and Cu–O–Ni at 4.24 Å (180°), all opposed.", "This is the lowest state found from 14 collinear starts. The list's distances and energies, per Cu or Ni atom, are from rougher runs with fewer k-points, on the structure relaxed from parallel spins. With the two compared states relaxed and with the full k-points, this state lies 44 meV per Cu or Ni atom below parallel spins. The list leaves out further states, from −41 up.", "The electrons with a U may settle in several states, and this is the lowest that a search found in this cell."]}}